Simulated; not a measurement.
{"material": "amorphous Si₁O₁.₇₁N₀.₁₉ on 4H-SiC", "family": "amorphous insulators on GaN and silicon carbide", "design": {"channel": "4H-SiC", "host": "Si", "guest": "Si", "share": 0.5, "nitrogen": 0.1}, "what": "one periodic stack of amorphous Si₁O₁.₇₁N₀.₁₉ and 4H-SiC(0001), with two interfaces", "formula": "C120H24N8O76Si158", "method": "Quenched from the melt with the learned potential PET-MAD, and partly relaxed in r²SCAN with the channel's inner planes held. The barriers use this stack's line-up, HSE06 edges for the channel, and dielectric-dependent PBE0 edges for the vibrating glass. The channel is two mirrored halves, whose backs are capped with hydrogen and face each other across a gap.", "check_against_measurements": {"summary": "Barriers for holes were compared with 18 photoemission values from three groups, mostly of simple oxides on GaN. A change of insulator within one group's values was 0.63 eV off, against 1.03 eV for predicting no change, but among the metal oxides alone it was hardly better than predicting no change. Barriers for electrons failed the same check (1.6 eV off, no better than no change), and oxynitrides, the interface's own dipole and the other properties are unchecked.", "properties": {"barrier for holes": {"bar": "missed, with an error in a change of 0.63 eV, where 0.5 was allowed and predicting no change gives 1.03", "least_change_taken_as_resolved": "0.65 eV"}}, "failed": {"barrier for electrons": "an error in a change of 1.63 eV, against a bar of 0.50 and 1.60 for predicting no change"}}, "known_limit": "Against 12 measured cases on GaN and SiC, ten of this method's conduction edges were within about 0.8 eV, as often high as low. MgO's was about 3 eV too low, and that of an oxide of Al and Ti 1.5 eV too high. So a change in the barrier for electrons between insulators was no better than predicting none.", "caveats": ["By our own rule, a cell is partly crystallised if its cations' strongest Bragg peak is over half a perfect crystal's. Glassy ones have 0.15 to 0.4 of it, and some lie between.", "The hybrid's gaps of these glasses can miss those of real films by about 2 eV either way. Silica's is 9.9 eV against a measured 8.9 (Afanas'ev and Stesmans, 2000), and MgO's barriers on GaN are 2.3 eV for holes and 0.1 for electrons, against a measured 1.2 and 2.8 (Supardan and colleagues, 2019)."], "against_photoemission": "This very pair wasn't compared. In the check's SiO₂ on 4H-SiC, the insulator's conduction edge over the channel's valence edge is 0.13 eV above one group's measured value, and the barrier for holes is 0.88 eV above one group's measured value. Nitrogen moves the valence edge, and this design may miss by another amount.", "quench_ps": 13.8, "partly_crystallised": false, "strongest_bragg_peak_of_the_cations": 0.238, "barriers_ev": {"electrons": 3.86, "holes": 1.55}, "r2scan_gap_at_one_k_point_ev": 0.144, "largest_force_left_ev_angstrom": 0.106, "structure_from_learned_potential": {"lattice_angstrom": [[9.228, 5.328, 0.0], [-9.228, 5.328, 0.0], [0.0, 0.0, 46.595]], "sites_fractional": [["Si", 0.0003, 0.5069, 0.5879], ["Si", 0.1636, 0.8361, 0.5875], ["Si", 0.0049, 0.0121, 0.5901], ["Si", 0.1695, 0.3345, 0.5827], ["Si", 0.3295, 0.6643, 0.5894], ["Si", 0.3416, 0.1672, 0.5888], ["Si", 0.5062, 0.4978, 0.5873], ["Si", 0.6553, 0.8222, 0.5881], ["Si", 0.4954, 0.9979, 0.5866], ["Si", 0.6697, 0.3371, 0.5867], ["Si", 0.8322, 0.6742, 0.5878], ["Si", 0.8248, 0.1674, 0.5909], ["C", 0.1676, 0.6693, 0.5748], ["C", 0.3308, 0.0001, 0.5739], ["C", 0.1732, 0.17, 0.5748], ["C", 0.3369, 0.5017, 0.5754], ["C", 0.4948, 0.8302, 0.575], ["C", 0.5018, 0.3323, 0.5736], ["C", 0.6652, 0.6646, 0.5731], ["C", 0.8291, 0.9998, 0.5781], ["C", 0.6649, 0.1666, 0.5743], ["C", 0.8352, 0.5063, 0.5744], ["C", 0.9993, 0.841, 0.5752], ["C", 0.9986, 0.3334, 0.5768], ["Si", 0.1671, 0.6677, 0.5341], ["Si", 0.3329, 0.0003, 0.5338], ["Si", 0.1681, 0.1667, 0.5336], ["Si", 0.3344, 0.5007, 0.5337], ["Si", 0.4987, 0.8324, 0.5341], ["Si", 0.5004, 0.3329, 0.5336], ["Si", 0.6666, 0.666, 0.5334], ["Si", 0.8321, 0.9996, 0.5353], ["Si", 0.6663, 0.1663, 0.5339], ["Si", 0.8336, 0.5017, 0.5339], ["Si", 0.9996, 0.835, 0.5344], ["Si", 0.9991, 0.3329, 0.5341], ["C", 0.1667, 0.5, 0.5207], ["C", 0.3333, 0.8333, 0.5207], ["C", 0.1667, 1.0, 0.5207], ["C", 0.3333, 0.3333, 0.5207], ["C", 0.5, 0.6667, 0.5207], ["C", 0.5, 0.1667, 0.5207], ["C", 0.6667, 0.5, 0.5207], ["C", 0.8333, 0.8333, 0.5207], ["C", 0.6667, 1.0, 0.5207], ["C", 0.8333, 0.3333, 0.5207], ["C", 0.0, 0.6667, 0.5207], ["C", 0.0, 0.1667, 0.5207], ["Si", 0.1667, 0.5, 0.4801], ["Si", 0.3333, 0.8333, 0.4801], ["Si", 0.1667, 1.0, 0.4801], ["Si", 0.3333, 0.3333, 0.4801], ["Si", 0.5, 0.6667, 0.4801], ["Si", 0.5, 0.1667, 0.4801], ["Si", 0.6667, 0.5, 0.4801], ["Si", 0.8333, 0.8333, 0.4801], ["Si", 0.6667, 1.0, 0.4801], ["Si", 0.8333, 0.3333, 0.4801], ["Si", 0.0, 0.6667, 0.4801], ["Si", 0.0, 0.1667, 0.4801], ["C", 0.1667, 0.6667, 0.4665], ["C", 0.3333, 0.0, 0.4665], ["C", 0.1667, 0.1667, 0.4665], ["C", 0.3333, 0.5, 0.4665], ["C", 0.5, 0.8333, 0.4665], ["C", 0.5, 0.3333, 0.4665], ["C", 0.6667, 0.6667, 0.4665], ["C", 0.8333, 0.0, 0.4665], ["C", 0.6667, 0.1667, 0.4665], ["C", 0.8333, 0.5, 0.4665], ["C", 0.0, 0.8333, 0.4665], ["C", 0.0, 0.3333, 0.4665], ["Si", 0.1667, 0.6667, 0.426], ["Si", 0.3333, 0.0, 0.426], ["Si", 0.1667, 0.1667, 0.426], ["Si", 0.3333, 0.5, 0.426], ["Si", 0.5, 0.8333, 0.426], ["Si", 0.5, 0.3333, 0.426], ["Si", 0.6667, 0.6667, 0.426], ["Si", 0.8333, 0.0, 0.426], ["Si", 0.6667, 0.1667, 0.426], ["Si", 0.8333, 0.5, 0.426], ["Si", 0.0, 0.8333, 0.426], ["Si", 0.0, 0.3333, 0.426], ["C", 1.0, 0.5, 0.4126], ["C", 0.1667, 0.8333, 0.4126], ["C", 0.0, 0.0, 0.4126], ["C", 0.1667, 0.3333, 0.4126], ["C", 0.3333, 0.6667, 0.4126], ["C", 0.3333, 0.1667, 0.4126], ["C", 0.5, 0.5, 0.4126], ["C", 0.6667, 0.8333, 0.4126], ["C", 0.5, 1.0, 0.4126], ["C", 0.6667, 0.3333, 0.4126], ["C", 0.8333, 0.6667, 0.4126], ["C", 0.8333, 0.1667, 0.4126], ["Si", 1.0, 0.5, 0.372], ["Si", 0.1667, 0.8333, 0.372], ["Si", 0.0, 0.0, 0.372], ["Si", 0.1667, 0.3333, 0.372], ["Si", 0.3333, 0.6667, 0.372], ["Si", 0.3333, 0.1667, 0.372], ["Si", 0.5, 0.5, 0.372], ["Si", 0.6667, 0.8333, 0.372], ["Si", 0.5, 1.0, 0.372], ["Si", 0.6667, 0.3333, 0.372], ["Si", 0.8333, 0.6667, 0.372], ["Si", 0.8333, 0.1667, 0.372], ["C", 0.1667, 0.6667, 0.3585], ["C", 0.3333, 0.0, 0.3585], ["C", 0.1667, 0.1667, 0.3585], ["C", 0.3333, 0.5, 0.3585], ["C", 0.5, 0.8333, 0.3585], ["C", 0.5, 0.3333, 0.3585], ["C", 0.6667, 0.6667, 0.3585], ["C", 0.8333, 0.0, 0.3585], ["C", 0.6667, 0.1667, 0.3585], ["C", 0.8333, 0.5, 0.3585], ["C", 0.0, 0.8333, 0.3585], ["C", 0.0, 0.3333, 0.3585], ["H", 0.1667, 0.6667, 0.3355], ["H", 0.3333, 0.0, 0.3355], ["H", 0.1667, 0.1667, 0.3355], ["H", 0.3333, 0.5, 0.3355], ["H", 0.5, 0.8333, 0.3355], ["H", 0.5, 0.3333, 0.3355], ["H", 0.6667, 0.6667, 0.3355], ["H", 0.8333, 0.0, 0.3355], ["H", 0.6667, 0.1667, 0.3355], ["H", 0.8333, 0.5, 0.3355], ["H", 0.0, 0.8333, 0.3355], ["H", 0.0, 0.3333, 0.3355], ["Si", 0.0033, 0.5062, 0.0008], ["Si", 0.1663, 0.8337, 0.0032], ["Si", 0.0073, 0.0064, 0.0017], ["Si", 0.1672, 0.3338, 0.0015], ["Si", 0.3344, 0.6664, 0.9992], ["Si", 0.3349, 0.167, 0.0019], ["Si", 0.493, 0.4924, 0.0005], ["Si", 0.6719, 0.8408, 0.0003], ["Si", 0.5072, 0.0041, 0.9995], ["Si", 0.6716, 0.3396, 0.0001], ["Si", 0.8347, 0.6748, 0.9982], ["Si", 0.8376, 0.1814, 0.9976], ["C", 0.1706, 0.6696, 0.0139], ["C", 0.3364, 0.0001, 0.0129], ["C", 0.1703, 0.1699, 0.0154], ["C", 0.3334, 0.5021, 0.014], ["C", 0.502, 0.8349, 0.0127], ["C", 0.5032, 0.3332, 0.0142], ["C", 0.6643, 0.6663, 0.0116], ["C", 0.8388, 0.0104, 0.012], ["C", 0.6698, 0.1715, 0.0132], ["C", 0.8364, 0.508, 0.0131], ["C", 0.0003, 0.8357, 0.0146], ["C", 0.0027, 0.3387, 0.0134], ["Si", 0.1673, 0.6666, 0.0546], ["Si", 0.3342, 0.0002, 0.0543], ["Si", 0.1671, 0.1673, 0.055], ["Si", 0.3334, 0.5007, 0.0543], ["Si", 0.5002, 0.8334, 0.0538], ["Si", 0.5009, 0.3335, 0.0544], ["Si", 0.6662, 0.6661, 0.0535], ["Si", 0.8343, 0.0028, 0.0536], ["Si", 0.6675, 0.1674, 0.0538], ["Si", 0.8337, 0.5018, 0.0539], ["Si", 0.9994, 0.833, 0.0547], ["Si", 0.9999, 0.3337, 0.0541], ["C", 0.1667, 0.5, 0.0674], ["C", 0.3333, 0.8333, 0.0674], ["C", 0.1667, 1.0, 0.0674], ["C", 0.3333, 0.3333, 0.0674], ["C", 0.5, 0.6667, 0.0674], ["C", 0.5, 0.1667, 0.0674], ["C", 0.6667, 0.5, 0.0674], ["C", 0.8333, 0.8333, 0.0674], ["C", 0.6667, 1.0, 0.0674], ["C", 0.8333, 0.3333, 0.0674], ["C", 0.0, 0.6667, 0.0674], ["C", 0.0, 0.1667, 0.0674], ["Si", 0.1667, 0.5, 0.1081], ["Si", 0.3333, 0.8333, 0.1081], ["Si", 0.1667, 1.0, 0.1081], ["Si", 0.3333, 0.3333, 0.1081], ["Si", 0.5, 0.6667, 0.1081], ["Si", 0.5, 0.1667, 0.1081], ["Si", 0.6667, 0.5, 0.1081], ["Si", 0.8333, 0.8333, 0.1081], ["Si", 0.6667, 1.0, 0.1081], ["Si", 0.8333, 0.3333, 0.1081], ["Si", 0.0, 0.6667, 0.1081], ["Si", 0.0, 0.1667, 0.1081], ["C", 0.1667, 0.6667, 0.1216], ["C", 0.3333, 0.0, 0.1216], ["C", 0.1667, 0.1667, 0.1216], ["C", 0.3333, 0.5, 0.1216], ["C", 0.5, 0.8333, 0.1216], ["C", 0.5, 0.3333, 0.1216], ["C", 0.6667, 0.6667, 0.1216], ["C", 0.8333, 0.0, 0.1216], ["C", 0.6667, 0.1667, 0.1216], ["C", 0.8333, 0.5, 0.1216], ["C", 0.0, 0.8333, 0.1216], ["C", 0.0, 0.3333, 0.1216], ["Si", 0.1667, 0.6667, 0.1621], ["Si", 0.3333, 0.0, 0.1621], ["Si", 0.1667, 0.1667, 0.1621], ["Si", 0.3333, 0.5, 0.1621], ["Si", 0.5, 0.8333, 0.1621], ["Si", 0.5, 0.3333, 0.1621], ["Si", 0.6667, 0.6667, 0.1621], ["Si", 0.8333, 0.0, 0.1621], ["Si", 0.6667, 0.1667, 0.1621], ["Si", 0.8333, 0.5, 0.1621], ["Si", 0.0, 0.8333, 0.1621], ["Si", 0.0, 0.3333, 0.1621], ["C", 1.0, 0.5, 0.1755], ["C", 0.1667, 0.8333, 0.1755], ["C", 0.0, 0.0, 0.1755], ["C", 0.1667, 0.3333, 0.1755], ["C", 0.3333, 0.6667, 0.1755], ["C", 0.3333, 0.1667, 0.1755], ["C", 0.5, 0.5, 0.1755], ["C", 0.6667, 0.8333, 0.1755], ["C", 0.5, 1.0, 0.1755], ["C", 0.6667, 0.3333, 0.1755], ["C", 0.8333, 0.6667, 0.1755], ["C", 0.8333, 0.1667, 0.1755], ["Si", 1.0, 0.5, 0.2161], ["Si", 0.1667, 0.8333, 0.2161], ["Si", 0.0, 0.0, 0.2161], ["Si", 0.1667, 0.3333, 0.2161], ["Si", 0.3333, 0.6667, 0.2161], ["Si", 0.3333, 0.1667, 0.2161], ["Si", 0.5, 0.5, 0.2161], ["Si", 0.6667, 0.8333, 0.2161], ["Si", 0.5, 1.0, 0.2161], ["Si", 0.6667, 0.3333, 0.2161], ["Si", 0.8333, 0.6667, 0.2161], ["Si", 0.8333, 0.1667, 0.2161], ["C", 0.1667, 0.6667, 0.2297], ["C", 0.3333, 0.0, 0.2297], ["C", 0.1667, 0.1667, 0.2297], ["C", 0.3333, 0.5, 0.2297], ["C", 0.5, 0.8333, 0.2297], ["C", 0.5, 0.3333, 0.2297], ["C", 0.6667, 0.6667, 0.2297], ["C", 0.8333, 0.0, 0.2297], ["C", 0.6667, 0.1667, 0.2297], ["C", 0.8333, 0.5, 0.2297], ["C", 0.0, 0.8333, 0.2297], ["C", 0.0, 0.3333, 0.2297], ["H", 0.1667, 0.6667, 0.2526], ["H", 0.3333, 0.0, 0.2526], ["H", 0.1667, 0.1667, 0.2526], ["H", 0.3333, 0.5, 0.2526], ["H", 0.5, 0.8333, 0.2526], ["H", 0.5, 0.3333, 0.2526], ["H", 0.6667, 0.6667, 0.2526], ["H", 0.8333, 0.0, 0.2526], ["H", 0.6667, 0.1667, 0.2526], ["H", 0.8333, 0.5, 0.2526], ["H", 0.0, 0.8333, 0.2526], ["H", 0.0, 0.3333, 0.2526], ["O", 0.8086, 0.1892, 0.6258], ["O", 0.8525, 0.6768, 0.7152], ["O", 0.5486, 0.116, 0.7505], ["Si", 0.2823, 0.53, 0.6517], ["O", 0.8992, 0.6738, 0.8919], ["N", 0.9798, 0.4939, 0.8654], ["Si", 0.3997, 0.3377, 0.6415], ["Si", 0.8435, 0.3725, 0.949], ["O", 0.1358, 0.7236, 0.7296], ["Si", 0.7357, 0.2676, 0.6451], ["O", 0.0459, 0.8965, 0.7436], ["N", 0.8479, 0.7189, 0.9608], ["Si", 0.8886, 0.0193, 0.8476], ["Si", 0.7159, 0.1915, 0.7429], ["N", 0.3095, 0.6576, 0.962], ["O", 0.8033, 0.8979, 0.711], ["O", 0.5779, 0.8673, 0.8692], ["Si", 0.7231, 0.7589, 0.9434], ["Si", 0.4297, 0.2896, 0.8171], ["Si", 0.599, 0.5046, 0.8602], ["N", 0.368, 0.1759, 0.6264], ["O", 0.5639, 0.4356, 0.8288], ["O", 0.2711, 0.9173, 0.8716], ["Si", 0.3106, 0.3028, 0.9533], ["O", 0.1851, 0.669, 0.8253], ["Si", 0.1565, 0.2929, 0.8349], ["O", 0.3758, 0.1515, 0.8383], ["N", 0.9855, 0.1458, 0.6808], ["O", 0.611, 0.7605, 0.621], ["O", 0.1422, 0.8115, 0.9662], ["O", 0.0939, 0.5119, 0.7625], ["Si", 0.156, 0.6599, 0.9498], ["O", 0.1314, 0.4897, 0.6667], ["Si", 0.3764, 0.2904, 0.7061], ["O", 0.2922, 0.3143, 0.8155], ["O", 0.8218, 0.6945, 0.6226], ["O", 0.2905, 0.2836, 0.9196], ["O", 0.3319, 0.6457, 0.7277], ["O", 0.5607, 0.6442, 0.9328], ["O", 0.9214, 0.4685, 0.8079], ["O", 0.3979, 0.9304, 0.8211], ["O", 0.4782, 0.9907, 0.6212], ["O", 0.3091, 0.9524, 0.6662], ["O", 0.8419, 0.4116, 0.9162], ["O", 0.1116, 0.4062, 0.8248], ["Si", 0.1439, 0.0686, 0.7379], ["Si", 0.9397, 0.4877, 0.7742], ["Si", 0.3043, 0.3938, 0.8939], ["O", 0.3284, 0.4066, 0.7148], ["O", 0.6876, 0.8563, 0.9654], ["O", 0.4083, 0.6078, 0.6754], ["Si", 0.6602, 0.0398, 0.8777], ["O", 0.6553, 0.0761, 0.9118], ["Si", 0.4142, 0.5799, 0.71], ["O", 0.3263, 0.1703, 0.9668], ["O", 0.9984, 0.5165, 0.6222], ["O", 0.9195, 0.6222, 0.7646], ["O", 0.7545, 0.9111, 0.8269], ["O", 0.1835, 0.3104, 0.8698], ["O", 0.0437, 0.071, 0.6233], ["O", 0.6961, 0.6689, 0.672], ["Si", 0.909, 0.0771, 0.7127], ["Si", 0.9317, 0.8359, 0.8947], ["O", 0.265, 0.3736, 0.6403], ["O", 0.4468, 0.3316, 0.674], ["Si", 0.8626, 0.5046, 0.8855], ["O", 0.0329, 0.0011, 0.967], ["O", 0.5628, 0.0991, 0.8625], ["O", 0.6968, 0.3558, 0.9651], ["O", 0.3115, 0.6367, 0.6242], ["Si", 0.4321, 0.0717, 0.6452], ["O", 0.5864, 0.1629, 0.6626], ["Si", 0.0443, 0.5094, 0.8335], ["O", 0.4567, 0.4477, 0.8795], ["Si", 0.0068, 0.5231, 0.6569], ["O", 0.58, 0.646, 0.7207], ["N", 0.0857, 0.9082, 0.9163], ["O", 0.4651, 0.7252, 0.8207], ["O", 0.6817, 0.3435, 0.6215], ["N", 0.0033, 0.5163, 0.9634], ["O", 0.025, 0.1301, 0.8291], ["Si", 0.7384, 0.7282, 0.7052], ["O", 0.4532, 0.4471, 0.9666], ["O", 0.8446, 0.2269, 0.963], ["O", 0.1765, 0.7184, 0.9174], ["O", 0.8272, 0.1034, 0.8679], ["O", 0.0508, 0.926, 0.6667], ["Si", 0.6048, 0.7874, 0.8419], ["O", 0.6504, 0.6745, 0.8551], ["Si", 0.7309, 0.7522, 0.642], ["Si", 0.401, 0.0221, 0.8488], ["O", 0.8155, 0.8493, 0.9159], ["O", 0.4987, 0.3059, 0.7294], ["O", 0.1749, 0.3156, 0.9667], ["O", 0.2785, 0.107, 0.7606], ["O", 0.8117, 0.3401, 0.7581], ["O", 0.4692, 0.82, 0.9213], ["O", 0.8499, 0.39, 0.667], ["Si", 0.3397, 0.7652, 0.8105], ["O", 0.5028, 0.2735, 0.7878], ["O", 0.3033, 0.5297, 0.9105], ["O", 0.374, 0.9997, 0.9222], ["O", 0.9436, 0.9273, 0.8667], ["N", 0.0343, 0.1381, 0.7388], ["Si", 0.1396, 0.8496, 0.6565], ["O", 0.155, 0.8394, 0.622], ["O", 0.5155, 0.4774, 0.6223], ["O", 0.6951, 0.4473, 0.8754], ["O", 0.3217, 0.7618, 0.7757], ["O", 0.8152, 0.9206, 0.6496], ["O", 0.7768, 0.1197, 0.7226], ["Si", 0.9884, 0.7303, 0.7373], ["Si", 0.4516, 0.1986, 0.7571], ["Si", 0.5109, 0.9812, 0.9308], ["O", 0.0538, 0.684, 0.6681], ["Si", 0.0228, 0.8623, 0.9504], ["O", 0.5267, 0.0109, 0.9649], ["Si", 0.2284, 0.8861, 0.9052], ["Si", 0.4144, 0.6583, 0.9316], ["O", 0.2449, 0.1256, 0.708], ["Si", 0.2229, 0.6627, 0.7489], ["Si", 0.9836, 0.029, 0.6569]]}, "structure_after_r2scan": {"lattice_angstrom": [[9.228, 5.328, 0.0], [-9.228, 5.328, 0.0], [0.0, 0.0, 46.595]], "sites_fractional": [["Si", 0.9981, 0.5035, 0.5881], ["Si", 0.1618, 0.8322, 0.5876], ["Si", 0.0035, 0.0102, 0.5906], ["Si", 0.1748, 0.334, 0.5894], ["Si", 0.3283, 0.6618, 0.5888], ["Si", 0.3385, 0.1618, 0.5876], ["Si", 0.5029, 0.4954, 0.5876], ["Si", 0.6539, 0.8187, 0.5883], ["Si", 0.4944, 0.9954, 0.5867], ["Si", 0.6679, 0.3347, 0.5865], ["Si", 0.831, 0.6704, 0.5877], ["Si", 0.8243, 0.1661, 0.5915], ["C", 0.1654, 0.6663, 0.5747], ["C", 0.3296, 0.9955, 0.5735], ["C", 0.1722, 0.1696, 0.5753], ["C", 0.3354, 0.4993, 0.5753], ["C", 0.4945, 0.8287, 0.5749], ["C", 0.5005, 0.3306, 0.5735], ["C", 0.6642, 0.6616, 0.573], ["C", 0.827, 0.9973, 0.5783], ["C", 0.6638, 0.1645, 0.5743], ["C", 0.8337, 0.5031, 0.5742], ["C", 0.9983, 0.8386, 0.5753], ["C", 0.0013, 0.3316, 0.5782], ["Si", 0.1666, 0.6669, 0.5342], ["Si", 0.3325, 0.9994, 0.5337], ["Si", 0.168, 0.1675, 0.5344], ["Si", 0.3337, 0.4997, 0.5343], ["Si", 0.4987, 0.8321, 0.5342], ["Si", 0.5002, 0.3329, 0.5337], ["Si", 0.6662, 0.6652, 0.5335], ["Si", 0.8318, 0.9993, 0.5356], ["Si", 0.6662, 0.166, 0.5342], ["Si", 0.8334, 0.5012, 0.534], ["Si", 0.9995, 0.8347, 0.5346], ["Si", 0.0005, 0.3325, 0.5353], ["C", 0.1667, 0.5, 0.5207], ["C", 0.3333, 0.8333, 0.5207], ["C", 0.1667, 1.0, 0.5207], ["C", 0.3333, 0.3333, 0.5207], ["C", 0.5, 0.6667, 0.5207], ["C", 0.5, 0.1667, 0.5207], ["C", 0.6667, 0.5, 0.5207], ["C", 0.8333, 0.8333, 0.5207], ["C", 0.6667, 1.0, 0.5207], ["C", 0.8333, 0.3333, 0.5207], ["C", 0.0, 0.6667, 0.5207], ["C", 0.0, 0.1667, 0.5207], ["Si", 0.1667, 0.5, 0.4801], ["Si", 0.3333, 0.8333, 0.4801], ["Si", 0.1667, 1.0, 0.4801], ["Si", 0.3333, 0.3333, 0.4801], ["Si", 0.5, 0.6667, 0.4801], ["Si", 0.5, 0.1667, 0.4801], ["Si", 0.6667, 0.5, 0.4801], ["Si", 0.8333, 0.8333, 0.4801], ["Si", 0.6667, 1.0, 0.4801], ["Si", 0.8333, 0.3333, 0.4801], ["Si", 0.0, 0.6667, 0.4801], ["Si", 0.0, 0.1667, 0.4801], ["C", 0.1667, 0.6667, 0.4665], ["C", 0.3333, 0.0, 0.4665], ["C", 0.1667, 0.1667, 0.4665], ["C", 0.3333, 0.5, 0.4665], ["C", 0.5, 0.8333, 0.4665], ["C", 0.5, 0.3333, 0.4665], ["C", 0.6667, 0.6667, 0.4665], ["C", 0.8333, 0.0, 0.4665], ["C", 0.6667, 0.1667, 0.4665], ["C", 0.8333, 0.5, 0.4665], ["C", 0.0, 0.8333, 0.4665], ["C", 0.0, 0.3333, 0.4665], ["Si", 0.1667, 0.6667, 0.426], ["Si", 0.3333, 0.0, 0.426], ["Si", 0.1667, 0.1667, 0.426], ["Si", 0.3333, 0.5, 0.426], ["Si", 0.5, 0.8333, 0.426], ["Si", 0.5, 0.3333, 0.426], ["Si", 0.6667, 0.6667, 0.426], ["Si", 0.8333, 0.0, 0.426], ["Si", 0.6667, 0.1667, 0.426], ["Si", 0.8333, 0.5, 0.426], ["Si", 0.0, 0.8333, 0.426], ["Si", 0.0, 0.3333, 0.426], ["C", 1.0, 0.5, 0.4126], ["C", 0.1667, 0.8333, 0.4126], ["C", 0.0, 0.0, 0.4126], ["C", 0.1667, 0.3333, 0.4126], ["C", 0.3333, 0.6667, 0.4126], ["C", 0.3333, 0.1667, 0.4126], ["C", 0.5, 0.5, 0.4126], ["C", 0.6667, 0.8333, 0.4126], ["C", 0.5, 1.0, 0.4126], ["C", 0.6667, 0.3333, 0.4126], ["C", 0.8333, 0.6667, 0.4126], ["C", 0.8333, 0.1667, 0.4126], ["Si", 1.0, 0.5, 0.372], ["Si", 0.1667, 0.8333, 0.372], ["Si", 0.0, 0.0, 0.372], ["Si", 0.1667, 0.3333, 0.372], ["Si", 0.3333, 0.6667, 0.372], ["Si", 0.3333, 0.1667, 0.372], ["Si", 0.5, 0.5, 0.372], ["Si", 0.6667, 0.8333, 0.372], ["Si", 0.5, 1.0, 0.372], ["Si", 0.6667, 0.3333, 0.372], ["Si", 0.8333, 0.6667, 0.372], ["Si", 0.8333, 0.1667, 0.372], ["C", 0.1667, 0.6667, 0.3585], ["C", 0.3333, 0.0, 0.3585], ["C", 0.1667, 0.1667, 0.3585], ["C", 0.3333, 0.5, 0.3585], ["C", 0.5, 0.8333, 0.3585], ["C", 0.5, 0.3333, 0.3585], ["C", 0.6667, 0.6667, 0.3585], ["C", 0.8333, 0.0, 0.3585], ["C", 0.6667, 0.1667, 0.3585], ["C", 0.8333, 0.5, 0.3585], ["C", 0.0, 0.8333, 0.3585], ["C", 0.0, 0.3333, 0.3585], ["H", 0.1667, 0.6667, 0.3355], ["H", 0.3333, 0.0, 0.3355], ["H", 0.1667, 0.1667, 0.3355], ["H", 0.3333, 0.5, 0.3355], ["H", 0.5, 0.8333, 0.3355], ["H", 0.5, 0.3333, 0.3355], ["H", 0.6667, 0.6667, 0.3355], ["H", 0.8333, 0.0, 0.3355], ["H", 0.6667, 0.1667, 0.3355], ["H", 0.8333, 0.5, 0.3355], ["H", 0.0, 0.8333, 0.3355], ["H", 0.0, 0.3333, 0.3355], ["Si", 0.0001, 0.5025, 0.0004], ["Si", 0.1639, 0.8312, 0.0026], ["Si", 0.0056, 0.0031, 0.0011], ["Si", 0.1655, 0.331, 0.0013], ["Si", 0.3315, 0.6631, 0.9988], ["Si", 0.3332, 0.1647, 0.0017], ["Si", 0.4909, 0.4897, 0.0003], ["Si", 0.6695, 0.8383, 1.0], ["Si", 0.5043, 0.0013, 0.999], ["Si", 0.6691, 0.3367, 1.0], ["Si", 0.8321, 0.6718, 0.9981], ["Si", 0.835, 0.1779, 0.9974], ["C", 0.168, 0.6671, 0.0136], ["C", 0.3342, 0.9976, 0.0127], ["C", 0.168, 0.1669, 0.0153], ["C", 0.3316, 0.4998, 0.014], ["C", 0.4998, 0.8326, 0.0124], ["C", 0.5017, 0.3312, 0.0142], ["C", 0.6622, 0.6642, 0.0117], ["C", 0.8372, 0.0075, 0.0118], ["C", 0.6671, 0.1682, 0.0131], ["C", 0.8343, 0.5051, 0.0131], ["C", 0.9986, 0.8331, 0.0144], ["C", 0.0009, 0.3359, 0.0132], ["Si", 0.1669, 0.6661, 0.0543], ["Si", 0.3338, 0.9997, 0.054], ["Si", 0.1666, 0.1666, 0.0548], ["Si", 0.3331, 0.5004, 0.0541], ["Si", 0.4997, 0.8328, 0.0535], ["Si", 0.5007, 0.333, 0.0543], ["Si", 0.6656, 0.6654, 0.0533], ["Si", 0.8343, 0.0026, 0.0533], ["Si", 0.667, 0.1668, 0.0536], ["Si", 0.8334, 0.5014, 0.0537], ["Si", 0.9992, 0.8326, 0.0545], ["Si", 0.9997, 0.3333, 0.0538], ["C", 0.1667, 0.5, 0.0674], ["C", 0.3333, 0.8333, 0.0674], ["C", 0.1667, 1.0, 0.0674], ["C", 0.3333, 0.3333, 0.0674], ["C", 0.5, 0.6667, 0.0674], ["C", 0.5, 0.1667, 0.0674], ["C", 0.6667, 0.5, 0.0674], ["C", 0.8333, 0.8333, 0.0674], ["C", 0.6667, 1.0, 0.0674], ["C", 0.8333, 0.3333, 0.0674], ["C", 0.0, 0.6667, 0.0674], ["C", 0.0, 0.1667, 0.0674], ["Si", 0.1667, 0.5, 0.1081], ["Si", 0.3333, 0.8333, 0.1081], ["Si", 0.1667, 1.0, 0.1081], ["Si", 0.3333, 0.3333, 0.1081], ["Si", 0.5, 0.6667, 0.1081], ["Si", 0.5, 0.1667, 0.1081], ["Si", 0.6667, 0.5, 0.1081], ["Si", 0.8333, 0.8333, 0.1081], ["Si", 0.6667, 1.0, 0.1081], ["Si", 0.8333, 0.3333, 0.1081], ["Si", 0.0, 0.6667, 0.1081], ["Si", 0.0, 0.1667, 0.1081], ["C", 0.1667, 0.6667, 0.1216], ["C", 0.3333, 0.0, 0.1216], ["C", 0.1667, 0.1667, 0.1216], ["C", 0.3333, 0.5, 0.1216], ["C", 0.5, 0.8333, 0.1216], ["C", 0.5, 0.3333, 0.1216], ["C", 0.6667, 0.6667, 0.1216], ["C", 0.8333, 0.0, 0.1216], ["C", 0.6667, 0.1667, 0.1216], ["C", 0.8333, 0.5, 0.1216], ["C", 0.0, 0.8333, 0.1216], ["C", 0.0, 0.3333, 0.1216], ["Si", 0.1667, 0.6667, 0.1621], ["Si", 0.3333, 0.0, 0.1621], ["Si", 0.1667, 0.1667, 0.1621], ["Si", 0.3333, 0.5, 0.1621], ["Si", 0.5, 0.8333, 0.1621], ["Si", 0.5, 0.3333, 0.1621], ["Si", 0.6667, 0.6667, 0.1621], ["Si", 0.8333, 0.0, 0.1621], ["Si", 0.6667, 0.1667, 0.1621], ["Si", 0.8333, 0.5, 0.1621], ["Si", 0.0, 0.8333, 0.1621], ["Si", 0.0, 0.3333, 0.1621], ["C", 1.0, 0.5, 0.1755], ["C", 0.1667, 0.8333, 0.1755], ["C", 0.0, 0.0, 0.1755], ["C", 0.1667, 0.3333, 0.1755], ["C", 0.3333, 0.6667, 0.1755], ["C", 0.3333, 0.1667, 0.1755], ["C", 0.5, 0.5, 0.1755], ["C", 0.6667, 0.8333, 0.1755], ["C", 0.5, 1.0, 0.1755], ["C", 0.6667, 0.3333, 0.1755], ["C", 0.8333, 0.6667, 0.1755], ["C", 0.8333, 0.1667, 0.1755], ["Si", 1.0, 0.5, 0.2161], ["Si", 0.1667, 0.8333, 0.2161], ["Si", 0.0, 0.0, 0.2161], ["Si", 0.1667, 0.3333, 0.2161], ["Si", 0.3333, 0.6667, 0.2161], ["Si", 0.3333, 0.1667, 0.2161], ["Si", 0.5, 0.5, 0.2161], ["Si", 0.6667, 0.8333, 0.2161], ["Si", 0.5, 1.0, 0.2161], ["Si", 0.6667, 0.3333, 0.2161], ["Si", 0.8333, 0.6667, 0.2161], ["Si", 0.8333, 0.1667, 0.2161], ["C", 0.1667, 0.6667, 0.2297], ["C", 0.3333, 0.0, 0.2297], ["C", 0.1667, 0.1667, 0.2297], ["C", 0.3333, 0.5, 0.2297], ["C", 0.5, 0.8333, 0.2297], ["C", 0.5, 0.3333, 0.2297], ["C", 0.6667, 0.6667, 0.2297], ["C", 0.8333, 0.0, 0.2297], ["C", 0.6667, 0.1667, 0.2297], ["C", 0.8333, 0.5, 0.2297], ["C", 0.0, 0.8333, 0.2297], ["C", 0.0, 0.3333, 0.2297], ["H", 0.1667, 0.6667, 0.2526], ["H", 0.3333, 0.0, 0.2526], ["H", 0.1667, 0.1667, 0.2526], ["H", 0.3333, 0.5, 0.2526], ["H", 0.5, 0.8333, 0.2526], ["H", 0.5, 0.3333, 0.2526], ["H", 0.6667, 0.6667, 0.2526], ["H", 0.8333, 0.0, 0.2526], ["H", 0.6667, 0.1667, 0.2526], ["H", 0.8333, 0.5, 0.2526], ["H", 0.0, 0.8333, 0.2526], ["H", 0.0, 0.3333, 0.2526], ["O", 0.8016, 0.185, 0.6262], ["O", 0.8327, 0.6538, 0.7153], ["O", 0.5331, 0.0945, 0.7496], ["Si", 0.2651, 0.5158, 0.649], ["O", 0.8791, 0.6579, 0.8926], ["N", 0.9863, 0.4943, 0.8665], ["Si", 0.3762, 0.3189, 0.6396], ["Si", 0.8373, 0.367, 0.9485], ["O", 0.1129, 0.6952, 0.7294], ["Si", 0.7283, 0.2633, 0.6452], ["O", 0.0242, 0.8631, 0.7469], ["N", 0.8426, 0.7147, 0.9608], ["Si", 0.8767, 0.0054, 0.8471], ["Si", 0.7016, 0.1625, 0.7438], ["N", 0.3033, 0.6498, 0.9616], ["O", 0.7915, 0.8805, 0.7096], ["O", 0.5675, 0.8494, 0.8686], ["Si", 0.7183, 0.7542, 0.9432], ["Si", 0.4132, 0.2693, 0.8147], ["Si", 0.5933, 0.4894, 0.8586], ["N", 0.3598, 0.1649, 0.625], ["O", 0.5392, 0.4162, 0.828], ["O", 0.2608, 0.9017, 0.8703], ["Si", 0.3084, 0.2995, 0.9531], ["O", 0.1765, 0.6593, 0.824], ["Si", 0.1513, 0.2804, 0.8339], ["O", 0.3626, 0.1327, 0.8363], ["N", 0.9808, 0.1356, 0.6818], ["O", 0.603, 0.7479, 0.6205], ["O", 0.1367, 0.8052, 0.9657], ["O", 0.0815, 0.4881, 0.7624], ["Si", 0.1507, 0.6533, 0.9493], ["O", 0.1162, 0.4715, 0.6646], ["Si", 0.3353, 0.2564, 0.7066], ["O", 0.2739, 0.2901, 0.8121], ["O", 0.8162, 0.6858, 0.6223], ["O", 0.2852, 0.2761, 0.9196], ["O", 0.3113, 0.6254, 0.7246], ["O", 0.5559, 0.6404, 0.9328], ["O", 0.9148, 0.4491, 0.809], ["O", 0.3901, 0.9156, 0.819], ["O", 0.4737, 0.985, 0.6213], ["O", 0.3023, 0.9487, 0.6662], ["O", 0.8304, 0.4019, 0.9157], ["O", 0.1133, 0.4006, 0.8258], ["Si", 0.1142, 0.0371, 0.7411], ["Si", 0.9261, 0.4574, 0.775], ["Si", 0.3091, 0.3867, 0.8933], ["O", 0.3033, 0.3823, 0.7167], ["O", 0.6844, 0.8528, 0.9652], ["O", 0.3861, 0.5648, 0.6733], ["Si", 0.6468, 0.0221, 0.8769], ["O", 0.6446, 0.0649, 0.9109], ["Si", 0.393, 0.5523, 0.7091], ["O", 0.3251, 0.1679, 0.9667], ["O", 0.9906, 0.5176, 0.6222], ["O", 0.8937, 0.582, 0.7638], ["O", 0.7437, 0.8988, 0.8261], ["O", 0.1964, 0.3026, 0.8681], ["O", 0.0378, 0.0692, 0.6236], ["O", 0.6867, 0.6562, 0.6712], ["Si", 0.9036, 0.0629, 0.7135], ["Si", 0.9201, 0.8231, 0.8941], ["O", 0.2359, 0.3588, 0.63], ["O", 0.3908, 0.3014, 0.6731], ["Si", 0.8579, 0.4948, 0.8844], ["O", 0.0317, 0.9955, 0.9664], ["O", 0.5492, 0.0796, 0.8613], ["O", 0.6929, 0.3525, 0.9651], ["O", 0.3043, 0.6336, 0.6238], ["Si", 0.4248, 0.0651, 0.6449], ["O", 0.5771, 0.1611, 0.6624], ["Si", 0.0417, 0.5004, 0.8339], ["O", 0.4684, 0.4392, 0.8824], ["Si", 0.9976, 0.5175, 0.6568], ["O", 0.5604, 0.6247, 0.7187], ["N", 0.0762, 0.8955, 0.9152], ["O", 0.4548, 0.7095, 0.8195], ["O", 0.6774, 0.3403, 0.6213], ["N", 0.9972, 0.5115, 0.9628], ["O", 0.0137, 0.1203, 0.8296], ["Si", 0.7238, 0.7112, 0.7048], ["O", 0.4505, 0.444, 0.9665], ["O", 0.84, 0.2229, 0.9629], ["O", 0.1696, 0.7091, 0.9169], ["O", 0.8143, 0.0874, 0.8676], ["O", 0.0365, 0.9122, 0.6649], ["Si", 0.5946, 0.7718, 0.8407], ["O", 0.6408, 0.6581, 0.853], ["Si", 0.725, 0.7432, 0.6418], ["Si", 0.389, 0.0046, 0.8468], ["O", 0.8106, 0.8448, 0.9159], ["O", 0.4678, 0.272, 0.727], ["O", 0.1729, 0.3124, 0.9666], ["O", 0.26, 0.077, 0.7614], ["O", 0.7992, 0.3018, 0.7617], ["O", 0.4593, 0.8118, 0.9207], ["O", 0.8406, 0.3875, 0.667], ["Si", 0.3302, 0.7494, 0.8087], ["O", 0.4895, 0.2586, 0.7855], ["O", 0.303, 0.5225, 0.9092], ["O", 0.3637, 0.9903, 0.9214], ["O", 0.9309, 0.9108, 0.8657], ["N", 0.0046, 0.1028, 0.7429], ["Si", 0.1329, 0.8435, 0.6564], ["O", 0.1531, 0.8331, 0.622], ["O", 0.4981, 0.4643, 0.6229], ["O", 0.6982, 0.4336, 0.8701], ["O", 0.3106, 0.7394, 0.7739], ["O", 0.8067, 0.9117, 0.6478], ["O", 0.7631, 0.1009, 0.7214], ["Si", 0.9653, 0.7001, 0.7381], ["Si", 0.4313, 0.1721, 0.7557], ["Si", 0.5013, 0.9733, 0.9301], ["O", 0.0538, 0.6786, 0.6686], ["Si", 0.0162, 0.8551, 0.9496], ["O", 0.5194, 0.0052, 0.9643], ["Si", 0.2199, 0.875, 0.904], ["Si", 0.4081, 0.6508, 0.9309], ["O", 0.209, 0.0918, 0.7098], ["Si", 0.2057, 0.6384, 0.7477], ["Si", 0.9722, 0.0227, 0.6575]]}, "definitions": "The barrier for holes is the channel's valence edge less the insulator's, and that for electrons is the insulator's conduction edge less the channel's. By our own rule, the glass's valence edge passes over one filled level for every 20 anions, which in oxides usually puts it 0.2 to 0.7 eV under the highest, and with nitrogen can put it further. Its conduction edge passes over up to as many empty levels that are spread over fewer than ten atoms.", "run_times": ["r²SCAN and HSE06 on the channel's crystal (8 atoms): 8 s on 16 vCPUs (Intel Xeon).", "melt, quench and vibrations of the glass with PET-MAD, 6 runs (119 atoms): 1,652 to 2,579 s each on 4 vCPUs (AMD EPYC).", "r²SCAN relaxation of the glass in the DFT code, 6 runs (119 atoms): 101 to 241 s each on 16 vCPUs (AMD EPYC, Intel Xeon).", "levels of the glass in the DFT code, once with HSE06 and twice with dielectric-dependent PBE0, 6 runs (119 atoms): 208 to 285 s each on 16 vCPUs (AMD EPYC).", "melt and quench of the insulator on the channel with PET-MAD, 10 runs (290 atoms): 1,496 to 2,733 s each on 16 vCPUs (AMD EPYC).", "r²SCAN relaxation of the stack in the DFT code, 10 runs (386 atoms): 144 to 553 s each on 16 vCPUs (AMD EPYC, Intel Xeon)."]}